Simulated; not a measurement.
{"formula": "Pb4ZrTi3O12", "space_group": "I4mm", "property": "relaxed structure and formation energy", "method": {"name": "r²SCAN", "program": "dft", "known_error": "On oxides and halides in our tests, it missed measured formation enthalpies by 0.07 eV per atom and volumes by 1% on average. Its competing phases and elements may have used one too. Put on one zero, their energies agreed within 0.13 meV per atom in nine of ten, but about one magnetic run in fifty ended in another state."}, "notes": ["A learned potential took the relaxation's first steps, and DFT finished it. No distortion of lower symmetry was looked for, except any that an order of spins or orbitals brings, so the crystal may be unstable against one.", "The values with spin–orbit coupling rest on a further run, with no atom moved. All the others leave it out. In our tests on four compounds of Pb, formation energies lay 0.12 eV per atom below measured enthalpies on average without the coupling, and 0.03 below with it.", "The hull is built from a list of measured and predicted phases of these elements, in the same method. Most of those were relaxed by a learned potential and then loosely by DFT, which in a few left the potential's cell as it was.", "In our tests the cohesive energies of 22 transition metals missed by 0.4 eV per atom on average, and a compound carries its elements' errors in proportion.", "Without spin–orbit coupling, which lowers free atoms of Tl, Pb, Bi and Po, the cohesive energy is too high.", "A label such as Ti1 counts that element's sites, in the structure's order.", "The formation energy is relative to fcc Pb, ω-Zr (lower in r²SCAN than its usual form), ω-Ti (lower in r²SCAN than its usual form) and O₂ molecules.", "Our list of phases has no other structure of this formula, so none was compared.", "The gap in r²SCAN is typically 20 to 30% too narrow, by our tests."], "caution": "Some of these results are doubtful; see the notes after them.", "structure": {"cell": {"a": 7.869, "c": 8.669}, "sites": [["Pb", "8c", 0.241, 0.241, 0], ["Zr", "2a", 0, 0, 0.2853], ["Ti", "2a", 0, 0, 0.7703], ["Ti", "4b", 0, 0.5, 0.2744], ["O", "2a", 0, 0, 0.0594], ["O", "2a", 0, 0, 0.5675], ["O", "4b", 0, 0.5, 0.0734], ["O", "8d", 0.2482, 0, 0.8185], ["O", "8d", 0.2601, 0, 0.3261]], "relaxed_in": "r²SCAN", "before_relaxation": {"source": "an ordered model of a disordered alloy, made by putting other elements into a structure from the Materials Project or the Crystallography Open Database and relaxing it with the learned potential PET-OMat", "space_group": "I4mm", "cell": {"a": 7.856, "c": 9.189}, "sites": [["Pb", "8c", 0.2396, 0.2396, 0], ["Zr", "2a", 0, 0, 0.2897], ["Ti", "2a", 0, 0, 0.7682], ["Ti", "4b", 0, 0.5, 0.2773], ["O", "2a", 0, 0, 0.0778], ["O", "2a", 0, 0, 0.5768], ["O", "4b", 0, 0.5, 0.087], ["O", "8d", 0.2472, 0, 0.824], ["O", "8d", 0.2604, 0, 0.3352]]}}, "values": {"formation_energy_eV_per_atom": -2.577, "energy_above_hull_meV_per_atom": 17, "cohesive_energy_eV_per_atom": 5.83, "band_gap_eV": 2.42, "density_g_per_cm3": 7.77, "volume_Å3_per_atom": 13.42, "magnetic_order": "none", "formation_energy_with_spin_orbit_eV_per_atom": -2.513, "band_gap_with_spin_orbit_eV": 2.4, "dimensions_of_bonding": 3, "is_polar": true, "nearest_neighbours_Å": {"Ti–O": 1.74, "Zr–O": 1.96, "Pb–O": 2.46}, "neighbours": {"Pb": "8 O at 2.46 to 2.94 Å [4 more O at 3.41 to 3.43 Å]", "Zr": "6 O (1 at 1.96, 4 at 2.08 and 1 at 2.45 Å) [ZrO₆ octahedron, uneven bonds, angles 80 to 100°]", "Ti1": "6 O (1 at 1.76, 4 at 2.00 and 1 at 2.51 Å) [TiO₆ octahedron, uneven bonds, angles 78 to 102°]", "Ti2": "5 O (1 at 1.74, 2 at 1.94 and 2 at 2.02 Å) [TiO₅ square pyramid; 1 more O at 2.59 Å]", "O1": "1 Zr at 1.96 Å, 1 Ti at 2.51 Å and 4 Pb at 2.73 Å", "O2": "1 Ti at 1.76 Å, 1 Zr at 2.45 Å (Ti–O–Zr 180°) and 4 Pb at 2.94 Å", "O3": "1 Ti at 1.74 Å and 4 Pb at 2.86 Å", "O4": "2 Ti at 2.00 and 2.02 Å (157° apart) and 2 Pb at 2.46 Å", "O5": "1 Ti at 1.94 Å, 1 Zr at 2.08 Å (Ti–O–Zr 157°) and 2 Pb at 2.54 Å"}, "shortest_distances_of_other_pairs_Å": {"Pb–Ti": 3.34, "Pb–Zr": 3.43, "Pb–Pb": 3.79, "Ti–Ti": 3.93, "Zr–Ti": 3.94}, "lowest_mixture_of_other_formulas": [{"formula": "PbTiO3", "space_group": "P4mm", "share_of_atoms": 0.75, "formation_energy_eV_per_atom": -2.544, "structure_is_from": "the Materials Project"}, {"formula": "ZrO2", "space_group": "P2_1/c", "share_of_atoms": 0.15, "formation_energy_eV_per_atom": -3.742, "structure_is_from": "the Materials Project"}, {"formula": "PbO", "space_group": "P4/nmm", "share_of_atoms": 0.1, "formation_energy_eV_per_atom": -1.248, "structure_is_from": "the Materials Project"}], "energy_above_that_mixture_meV_per_atom": 17}, "notes_on_the_results": {"notes": ["Through its 8 O, Pb shares faces with 4 Pb, 1 Zr and 1 Ti, edges with 2 Ti, and corners with 4 Pb, 1 Zr and 3 Ti. Through its 6 O, Zr shares faces with 4 Pb, and corners with 4 Pb and 6 Ti. Through its 6 O, Ti1 shares faces with 4 Pb, and corners with 4 Pb, 2 Zr and 4 Ti (Ti–O–Ti 157°). Through its 5 O, Ti2 shares edges with 4 Pb, and corners with 4 Pb, 2 Zr and 2 Ti (Ti–O–Ti 157°).", "No moments survive from a start with parallel spins.", "Whether the band gap is direct is left open, since the calculated cell is nearly 4 copies of a smaller one, whose bands it folds together."]}, "run_times": {"relaxation_and_ground_state": ["The learned potential PET-MAD, first guess at the structure, which DFT may not use (20 atoms): 10 s on 4 vCPUs (Intel Xeon).", "r²SCAN single point, 3 runs (20 atoms): from 9 s (3×3×3 k-mesh) to 28 s (192 k-points) on 4 vCPUs (AMD EPYC), summing to 52 s.", "r²SCAN relaxation (20 atoms, 32 k-points, 7 steps): 22 s on 4 vCPUs (AMD EPYC).", "r²SCAN single point with band energies, 2 runs (20 atoms, 32 k-points): 11 s (bands at 4 k-points) and 24 s (bands at 37 k-points) on 4 vCPUs (AMD EPYC).", "r²SCAN+SOC single point with band energies (20 atoms, 3×3×3 k-mesh, bands at 8 k-points): 13 s on 16 vCPUs (AMD EPYC).", "Together these used 11 vCPU-minutes."]}}